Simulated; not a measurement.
{"formula": "TiO(SeO4)", "space_group": "Pnma", "property": "refractive index and optical absorption", "method": {"name": "r²SCAN by independent particles, moved to HSE06's gap, without excitons, local fields, phonons or spin–orbit coupling", "program": "dft", "known_error": "In our tests on 54 crystals with direct gaps over 1.2 eV, it missed the refractive index measured below the gap by 3% on average, while Abbe numbers were about a quarter too high, and absorption near the edge was often only half the measured."}, "notes": ["The onsets share the error of HSE06's gap. In our tests on 25 oxides of early transition metals to which it gave 2 to 4 eV, HSE06 missed the measured gap, mostly an edge of absorption, by 0.4 eV on average, and was usually too wide.", "The remaining notes are on the crystal's structure and ground state.", "The gap in r²SCAN is typically 20 to 30% too narrow, by our tests."], "caution": "The crystal's structure or ground state is in some doubt; see the notes after the results.", "values": {"refractive_index_at_long_wavelengths": 1.89, "electronic_permittivity": 3.59, "refractive_index_at_589_nm": 1.96, "refractive_index_at_589_nm_by_polarisation": {"along a": 1.87, "along b": 2.07, "along c": 1.92}, "birefringence_at_long_wavelengths": 0.168, "birefringence_at_589_nm": 0.201, "abbe_number": 19, "onset_of_direct_absorption_at_1_per_μm_eV": 3.85, "onset_above_band_gap_eV": 0.0, "onset_of_direct_absorption_at_10_per_μm_eV": 3.89, "direct_absorption_at_589_nm_per_μm": 0, "efficiency_of_an_ideal_solar_cell_0.5_μm_thick_by_direct_absorption_percent": 0.2}, "structure": {"cell": {"a": 11.47, "b": 5.398, "c": 6.745}, "sites": [["Ti", "4c", 0.0528, 0.25, 0.1485], ["Se", "4c", 0.3455, 0.25, 0.977], ["O", "4a", 0, 0, 0], ["O", "4c", 0.2037, 0.25, 0.0048], ["O", "4c", 0.4019, 0.25, 0.2004], ["O", "8d", 0.119, 0.0025, 0.3605]], "relaxed_in": "r²SCAN", "starting_structure": "a guess, made by putting other elements into another crystal's structure, and relaxing or resizing it with learned potentials"}, "ground_state": {"method": "r²SCAN", "program": "dft", "energy_above_hull_meV_per_atom": 38, "magnetic_order": "none"}, "notes_on_the_results": {"notes": ["Every transition is moved up by 1.12 eV, which makes the least direct gap 3.85 eV, as in HSE06. That is also its band gap.", "The transition across r²SCAN's least direct gap, at Γ, is weak: its Kane energy 2|p|²/m is 0.62 eV, as a mean over polarisations (0.00 along a, 1.9 along b and 0.00 along c). That is summed over the 2 transitions within about 0.03 eV of the lowest. The first transition at that point whose mean Kane energy is 1 eV or more lies 0.90 eV higher. But absorption is strong just above that gap, so the transition across the least direct gap doesn't describe the edge.", "Some polarisation reaches 1 per μm at 3.85 eV, and at 4.38 eV all of them do, a spread of 0.53 eV. By axis, it is first reached at 4.35 eV along a, 3.85 eV along b and 4.38 eV along c.", "Up to 11 eV, the mean ε₂, smoothed by 0.1 eV, has peaks of 0.95 at 4.0 eV, 4.7 at 5.1 eV, 3.6 at 6.7 eV and 2.1 at 9.4 eV.", "The remaining notes are on the crystal's structure and ground state.", "Another structure of this formula, one built by analogy with a form of TiSO₅, in space group C2/c, lies 19 meV per atom below the crystal."]}, "run_times": {"this_property": ["HSE06 single point with band energies (28 atoms, 30 k-points, bands at 8 k-points): 32 s on 16 vCPUs (AMD EPYC).", "r²SCAN single point with independent-particle optics (28 atoms, 48 k-points, 24-point k-mesh for the optics, 224 bands, k·p interpolation between the k-points): 1.8 min on 4 vCPUs (AMD EPYC).", "r²SCAN single point with independent-particle optics (28 atoms, 48 k-points, 1 k-point for the optics, 65 empty bands): 39 s on 4 vCPUs (AMD EPYC).", "Together these used 18 vCPU-minutes."]}}